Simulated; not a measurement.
{"formula": "ScAu", "space_group": "Pm-3m", "property": "optical response and colour of a metal", "method": {"name": "r²SCAN", "program": "dft", "known_error": "In our tests on 21 metals, its reflectance near 633 nm missed the measured one by 4 percentage points in the median, but by 19 to 28 in copper, TiN and AuAl₂, and in an earlier test by 38 in VN."}, "notes": ["The spectrum is that of independent particles, without local fields or spin–orbit coupling. The free electrons' damping isn't calculated, but taken as 0.1 eV. The transitions between bands are smeared by 0.1 eV, and their lifetimes, which would smooth peaks and dips, are left out.", "A reflectance is a flat surface's at normal incidence, and the colour is that of its mirror reflection in daylight. They and ε are means over polarisations. The film is free-standing and has that mean ε, and the sunlight is AM1.5G. The sphere is far smaller than the wavelength, and a value for a range is a mean over photon energy. The dip is the lowest clear local minimum from 390 to 750 nm, and its place is only rough.", "r²SCAN puts the filled d bands of Au too high, so any transitions from them begin too low, in a true metal by some tenths of an eV.", "The lowest plasmon is taken as the first energy at which ε₁ rises through zero with an ε₂ under 2, or under 5 if that zero is sharp. The strongest peak of energy loss can lie far higher. Over 8 eV ε₁ often grazes zero, so the plasmon can be many eV wide, and another zero could have counted. Its energy hasn't been tested against measurement."], "values": {"unscreened_plasma_energy_of_free_electrons_eV": 5.91, "lowest_plasmon_eV": 11.99, "interband_onset_eV": null, "reflectance_percent": {"450 nm": 28, "550 nm": 28, "633 nm": 48, "650 nm": 50}, "permittivity_at_633_nm": {"ε1": -3.0, "ε2": 5.6}, "dip_in_reflectance": {"wavelength_nm": 510, "reflectance_percent": 23}, "interband_ε2": {"0.5 eV": 61, "0.75 eV": 23, "1 eV": 8.5, "1.25 eV": 5.2, "1.5 eV": 5.5, "2 eV": 4.9, "3 eV": 7.2, "5 eV": 7.2}, "plasmonic_quality_−ε1/ε2_at_633_nm": 0.53, "colour_CIELAB": {"L*": 63, "a*": 18, "b*": 7, "C*": 19}, "sunlight_absorbed_by_an_opaque_piece_percent": 41, "daylight_through_a_10_nm_film_percent": 61, "absorption_of_a_small_sphere_in_water_um2_per_um3": {"400 to 700 nm": 26, "700 to 1350 nm": 9.4}, "mean_interband_ε2_from_800_to_2500_nm": 17}, "structure": {"cell": {"a": 3.384}, "sites": [["Sc", "1a", 0, 0, 0], ["Au", "1b", 0.5, 0.5, 0.5]], "relaxed_in": "r²SCAN", "starting_structure": "a measured one from the Crystallography Open Database"}, "ground_state": {"method": "r²SCAN", "program": "dft", "energy_above_hull_meV_per_atom": 0, "magnetic_order": "none"}, "notes_on_the_results": {"notes": ["The mean ε₁ first rises through zero at 2.22 eV, but with an ε₂ of 4.6 that is too damped to count as a plasmon. With such a loss a zero counts only if its width is under a fifth of its energy, and this one's is 0.80 eV. The lowest zero that is sharp, or has little loss, is the plasmon at 11.99 eV.", "Up to 8 eV, the mean ε₂ of the transitions between bands has local peaks of 62 at 0.5 eV, 8.7 at 4.1 eV and 16 at 5.6 eV. It is already over 1 at 0.3 eV, the lowest energy that is looked at, so no onset is given. A clear window, in which it stays under 1 just above the plasmon, is looked for only where the plasmon lies under 5 eV.", "Between 0.5 and 5 eV, a small sphere of it in water absorbs with its most prominent peak at 2.04 eV, where its cross-section for each volume is 39 μm² per μm³ and ε is −2.1 + 5.2i. The sphere's plasmon needs ε₁ near −3.5 and a small ε₂."]}, "run_times": {"this_property": ["r²SCAN single point with independent-particle optics (2 atoms, 1,458 k-points, 18 empty bands): 18 s on 4 vCPUs (Intel Xeon 6975P-C)."]}}